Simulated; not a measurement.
{"property": "capture of carriers at a defect's level", "host": "α-quartz SiO₂", "formula": "SiO2", "space_group": "P3_221", "defect": "As on a site of Si next to F on a site of O", "symbol": "As_Si–F_O", "level": "(-1/-2)", "method": "Every value is calculated by DFT, and not measured, in our plane-wave PAW DFT code. Each is under its method's name: the screened hybrid HSE06; DD-r²SCAN, which is r²SCAN with a share of 1/ε∞ = 0.417 of unscreened exact exchange; the middle-range hybrid HISS; or plain r²SCAN, whose gap is too narrow. The cell has 144 sites, on r²SCAN's lattice, with one mean-value k-point and smooth cutoffs centred on 510 eV (HSE06 and HISS) and 570 eV (DD-r²SCAN and r²SCAN). Each charge's start came from a search of many sites, shapes and spins in r²SCAN and HSE06, on an earlier build. HSE06 relaxed those starts. To find two states that a downhill path joins, one charge's structure is then given the other charge and relaxed. Each method relaxed both states at those spins, and followed each along the line through the minima, with closed shells kept unpolarised. Lower electronic states were searched for at both minima's structures, and not at the other points. The points take a looser SCF tolerance than the default, which moved a test's energy by under 0.2 meV. Where the carrier leaves its orbital on the defect, the difference of the two curves is extended as a straight line. Levels have Kumagai and Oba's correction (Phys. Rev. B 89, 195205), and count from that method's own band edges. The ions beyond the cell are added, as a second vibration that a point charge displaces, to the relaxation energies, Huang–Rhys factors, light, barriers and cross-sections. Cross-sections follow Alkauskas, Yan and Van de Walle (Phys. Rev. B 90, 075202), on each method's anharmonic curves. All take HSE06's electron–phonon coupling with the bands within 26 meV of the edge, uncorrected for the cell's charge, and a point charge's Sommerfeld factor at HSE06's harmonic mean mass. That analysis is by our own code. There is no spin–orbit coupling, dispersion term, vibrational entropy or narrowing of the gap by vibrations.", "lab_check": {"result": "This kind missed most of the marks that were set before it was compared with measurements. Only its levels passed. The figures are HSE06's, mostly for Si, Ge and GaN, and no gate oxide or silicon nitride was checked.", "levels": "Passed in HSE06 and DD-r²SCAN, and missed in the other two. 55 of 57 were found, and missed by 0.13 eV on average (10% of the gap), and by up to 0.67. DD-r²SCAN's missed by 0.13, HISS's by 0.18 and r²SCAN's by 0.28. Differences within a host missed by 0.14 eV, which is 90% of their mean size, though those over 0.2 eV had the right sign in 93% of pairs. The only three in oxides (Ga₂O₃ and ZnO) were all about 0.4 eV too shallow (34 to 71% of their depth). HSE06's gaps of GaN and AlN are 8% too narrow, and the other hybrids' 5 to 16% too wide. Oxides' gaps may be further off.", "relaxation_energies": "Missed. 20 were too large by 0.17 eV on average (53% of the measured mean), as an offset and not a factor, and the other hybrids' were larger still. In GaN about 0.07 eV of that comes from how the measured ones are defined. Changes within a host were good to 28%, and those over 0.1 eV had the right sign in 96% of pairs. Ten phonon energies were 37% too low, largely as they leave out the ions beyond the cell.", "light": "Missed. All 16 energies were too low, by 0.45 eV on average (17%; DD-r²SCAN's missed by 12% and HISS's by 11%) and by up to 1.3 in ZnO, though changes over 0.2 eV within a host all had the right sign. Ten widths in GaN were within 11% on average, but their order was unreliable.", "cross_sections": "Missed badly. 30 of 44 got a value. The 16 that release under three times their relaxation energy were off by a median factor of 10, and by up to 10⁵. The other 14 were off by a median factor of about 6,000, and by up to 10¹⁰ or more, nearly all too low, as were all 7 at attractive centres.", "barriers": "Missed. The cross-sections' own had a value for only 11, which missed by 0.02 eV on average, or as much as their size. Of the 16 classical barriers on the curves, 8 were under 0.1 eV, and the rest were 0.12 to 2.3 eV. So a high barrier or a small cross-section here doesn't show that the real capture is slow."}, "known_error": "A random sample, of 69 levels of 25 defects, was repeated in HSE06 in a cell about twice as large, at one k-point. In gaps over 2 eV the levels moved by 0.3% of the gap on average, the relaxation energies by 1.5% of their mean and the barriers by 5% of theirs. In narrower gaps those were 1.3%, 7% and 27%, the last mostly in a few cases. Cross-sections typically moved under twofold, but at worst by over 10⁵ (in Ge). By the later, fuller set of those repeats, about one in nine distances between the minima, and one in seven Huang–Rhys factors, moved by 10% or more. Searching 26 crossings in all coordinates changed their barriers by about 20% of their mean, and lowered 5 by over 0.1 eV. In a small cell, VASP's HSE06 repeated 172 sums of the two relaxation energies to 0.3% of their mean in the wider gaps, and to 0.5% in the narrower. In one more it ended in another electronic state, and was 55% higher. A barrier that rests on an extended curve is rough. Searching 61 defects again, with three times the random moves, found a lower state at 7 of their 183 stable charges (4%).", "definitions": "Q is the mass-weighted distance along the straight line from the higher charge's minimum (x = 0) to the lower's (x = 1). A charge's relaxation energy is its energy at the other's structure above its own minimum. Its phonon energy is from the cell's curvature along Q about that minimum, and its Huang–Rhys factor counts the phonons in its relaxation. A barrier on the curves is the least classical energy at which the two states meet, with the carrier at its band's edge. Tunnelling or a crossing off the line can make a real activation energy far lower, and a repulsive centre's field adds to it. Marcus's is (released − λ)²/4λ, for the mean relaxation energy λ, where the two are within twofold. A capture is inverted if it releases more than the final charge's relaxation energy. Light's energies are vertical ones, between the level and that band's edge. They're given where they lie in the gap and both charges keep the carrier on the defect, and don't show that it glows. A width is at half height, for a Gaussian. It takes one vibration along the line for all those in the cell, and so is narrower than they would give wherever soft and stiff ones both take part. A cross-section is for direct capture by many phonons alone, into one final structure, and is the coefficient over √(3kT/m), with the density-of-states mass. It leaves out capture through excited or hydrogen-like states, other vibrations, Auger capture and light, so a real one can be far larger. The carrier is taken to be in its band, though many oxides trap holes by themselves. A host's atom between the sites, with an empty site beside it, has sometimes just swung aside by about 1 Å, with its bonds whole. A small v is a vacancy.", "notes_with_values_in_HSE06_unless_they_name_another_method": ["Some of these results are doubtful; see the notes after them."], "band_gap_eV": {"HSE06": 7.82, "DD-r²SCAN": 10.58, "HISS": 8.97, "r²SCAN": 6.61}, "level_above_valence_band_eV": {"HSE06": 6.32, "DD-r²SCAN": 8.38, "HISS": 7.2, "r²SCAN": 5.42}, "distance_between_the_minima_u½Å": {"HSE06": 12.75, "DD-r²SCAN": 13.2, "HISS": 13.21, "r²SCAN": 12.79}, "longest_move_of_an_atom_Å": {"HSE06": 1.38, "DD-r²SCAN": 1.35, "HISS": 1.38, "r²SCAN": 1.42}, "part_of_each_relaxation_energy_from_ions_beyond_the_cell_eV": 0.33, "states": [{"charge": -1, "net_spin_μB": 1, "structure_in_HSE06": "One O lies between the sites, with 2 Si at 1.61 to 1.85 Å. One As lies 0.82 Å from a 4-fold site of Si, with 2 O at 1.77 to 1.79 Å. One F lies 0.35 Å from a 2-fold site of O, with 1 Si at 1.58 Å. A 2-fold site of O is empty, 1.52 Å from the O, 1.35 Å from the As and 2.91 Å from the F. Of the host's other atoms, these have drawn together: Si–Si from 3.06 to 2.51 Å.", "relaxation_energy_eV": {"HSE06": 2.44, "DD-r²SCAN": 2.83, "HISS": 2.72, "r²SCAN": 2.29}, "phonon_energy_meV": {"HSE06": 24, "DD-r²SCAN": 26, "HISS": 25, "r²SCAN": 24}, "Huang_Rhys_factor": {"HSE06": 91.0, "DD-r²SCAN": 99.0, "HISS": 99.0, "r²SCAN": 85.0}}, {"charge": -2, "net_spin_μB": 0, "structure_in_HSE06": "One O lies between the sites, with 2 Si at 1.61 to 1.80 Å. One As lies 0.31 Å from a 4-fold site of Si, with 2 O at 1.81 to 1.82 Å and 1 Si at 2.50 Å. One F lies between the sites, with 1 Si at 1.71 Å. A 2-fold site of O is empty, 3.84 Å from the O, 1.31 Å from the As and 1.53 Å from the F. A 2-fold site of O is empty, 1.52 Å from the O, 1.69 Å from the As and 3.25 Å from the F. The two empty sites are 2.62 Å apart. Of the host's other atoms, these have drawn together: Si–Si from 3.06 to 2.49 Å.", "relaxation_energy_eV": {"HSE06": 2.04, "DD-r²SCAN": 1.84, "HISS": 1.97, "r²SCAN": 2.0}, "phonon_energy_meV": {"HSE06": 35, "DD-r²SCAN": 36, "HISS": 35, "r²SCAN": 34}, "Huang_Rhys_factor": {"HSE06": 52.0, "DD-r²SCAN": 45.0, "HISS": 49.0, "r²SCAN": 52.0}}], "electron_capture": {"reaction": "As_Si–F_O(-1) + e⁻ → As_Si–F_O(-2)", "centre": "repulsive", "energy_released_eV": {"HSE06": 1.5, "DD-r²SCAN": 2.2, "HISS": 1.77, "r²SCAN": 1.18}, "barrier_on_the_curves_eV": {"DD-r²SCAN": 0.09, "HISS": 0.03}, "Marcus's_barrier_eV": {"HSE06": 0.06, "DD-r²SCAN": 0.0, "HISS": 0.03, "r²SCAN": 0.11}, "emitted_light_eV": {"DD-r²SCAN": 0.36}, "absorbed_light_that_frees_the_carrier_eV": {"HSE06": 3.95, "DD-r²SCAN": 5.03, "HISS": 4.49, "r²SCAN": 3.47}, "doubts_on_the_cross_section": "A point charge overstates the repulsion of so heavy or weakly screened a carrier.", "direct_multiphonon_cross_section_at_300_K_cm²": {"HSE06": 5.3e-21, "HISS": 9.4e-18, "r²SCAN": "under 1e-24"}, "its_range_among_the_hybrids_in_decades": 3.2, "in_HSE06": {"coupling_eV_per_u½Å": 0.031, "coupling_taken_at": "As_Si–F_O(-2)", "Sommerfeld_factor_at_300_K": 3.5e-05, "coefficient_at_300_K_cm³_per_s": 8.8e-14, "cross_section_cm²": {"150 K": "under 1e-24", "450 K": 2.5e-19}, "its_activation_energy_near_300_K_eV": 0.29}}, "hole_capture": {"reaction": "As_Si–F_O(-2) + h⁺ → As_Si–F_O(-1)", "centre": "attractive", "energy_released_eV": {"HSE06": 6.32, "DD-r²SCAN": 8.38, "HISS": 7.2, "r²SCAN": 5.42}, "barrier_on_the_curves_eV": {"HSE06": "over 2.5", "DD-r²SCAN": "over 2.5", "HISS": "over 2.5", "r²SCAN": "over 2.5"}, "Marcus's_barrier_eV": {"HSE06": 1.85, "DD-r²SCAN": "over 2.5", "HISS": "over 2.5", "r²SCAN": 1.25}, "emitted_light_eV": {"HSE06": 3.88, "DD-r²SCAN": 5.55, "HISS": 4.48, "r²SCAN": 3.13}, "its_width_at_0_K_eV": {"HSE06": 0.54, "DD-r²SCAN": 0.56, "HISS": 0.55, "r²SCAN": 0.53}, "absorbed_light_that_frees_the_carrier_eV": {"DD-r²SCAN": 10.22}, "doubts_on_the_cross_section": "An attractive centre often captures much faster through its hydrogen-like states.", "direct_multiphonon_cross_section_at_300_K_cm²": {"HSE06": "under 1e-24", "HISS": "under 1e-24", "r²SCAN": "under 1e-24"}, "in_HSE06": {"coupling_eV_per_u½Å": 0.029, "coupling_taken_at": "As_Si–F_O(-2)", "Sommerfeld_factor_at_300_K": 130.0}}, "agreement_between_methods": {"the_level_lies": {"in the gap's upper half": "HSE06, DD-r²SCAN, HISS and r²SCAN"}, "the_lower_barrier_on_the_curves_is": {"the electron's": "HSE06, DD-r²SCAN, HISS and r²SCAN"}, "the_electron's_capture_is": {"not inverted": "HSE06, HISS and r²SCAN", "inverted": "DD-r²SCAN"}, "the_hole's_capture_is": {"inverted": "HSE06, DD-r²SCAN, HISS and r²SCAN"}, "range_of_λ_among_the_hybrids_as_percent_of_its_mean": 4}, "atoms_in_HSE06": {"orbital_that_takes_the_carrier": "By Löwdin's projections at x = 0.5 and one k-point, which can make like atoms differ, it has 70% on As1 (mostly p), 6% on Si1 (mostly p) and 6% on O2 (mostly p), and 1% on the half of the atoms that is furthest from the defect.", "bonds_and_near_distances_that_change_most_Å_from_-1_to_-2": ["Si1–As1 4.061 → 2.503", "Si1–F1 1.575 → 1.714", "O6–Si1 1.598 → 1.714", "Si1–O5 1.604 → 1.685", "Si1–O4 1.603 → 1.661", "O2–As1 1.771 → 1.819"], "columns": "atom | place at x = 0, in Å from the defect's middle | move to x = 1, in Å | moments at x = 0 and 1, in μB | Bader charges likewise", "nearest_atoms": ["O1 | 1.91 -0.48 0.14 | 0.02 0.13 -0.06 | 0.01 0.00 | -1.64 -1.66", "As1 | -0.65 -0.81 0.31 | -0.37 0.75 -0.69 | 0.71 0.00 | 1.34 0.98", "F1 | -1.74 1.35 -0.86 | 0.80 1.11 -0.15 | 0.03 0.00 | -0.88 -0.90", "Si1 | -2.60 1.82 -2.08 | 0.40 -0.20 0.29 | 0.00 0.00 | 3.35 2.94", "Si2 | 2.03 -0.73 1.72 | -0.11 0.04 -0.07 | 0.01 0.00 | 3.31 3.31", "O2 | -2.34 -1.16 0.71 | 0.18 0.25 0.05 | 0.07 0.00 | -1.49 -1.50", "O3 | -0.80 -1.37 -1.38 | -0.22 -0.08 -0.18 | 0.06 0.00 | -1.46 -1.49", "Si3 | 3.75 -0.38 -0.07 | -0.02 -0.03 0.03 | 0.00 0.00 | 3.33 3.33", "O4 | -3.56 2.96 -1.48 | 0.21 -0.32 0.32 | 0.00 0.00 | -1.67 -1.67", "O5 | -1.57 2.38 -3.18 | -0.07 -0.16 -0.09 | 0.00 0.00 | -1.67 -1.67", "O6 | -3.43 0.60 -2.70 | 0.12 -0.07 0.15 | 0.00 0.00 | -1.67 -1.67"]}, "curves_in_HSE06": {"columns": "x | Q in u½Å | the cell's energy in eV above its own minimum, of As_Si–F_O(-1) | of As_Si–F_O(-2). Brackets mark a point that the curve leaves out, as one charge's electrons are changing their state there or before it, and a dash one that wasn't obtained.", "points": ["-0.44 | -5.64 | 2.580 | 3.759", "-0.32 | -4.12 | 1.392 | 2.736", "-0.21 | -2.73 | 0.607 | 2.089", "-0.12 | -1.47 | 0.172 | 1.768", "0.00 | 0.00 | 0.000 | 1.710", "0.10 | 1.28 | 0.110 | 1.891", "0.20 | 2.55 | 0.392 | 2.199", "0.30 | 3.83 | 0.754 | 2.514", "0.40 | 5.10 | 1.104 | 2.676", "0.50 | 6.38 | 1.360 | 2.541", "0.60 | 7.65 | 1.474 | 2.086", "0.70 | 8.93 | 1.487 | 1.424", "0.80 | 10.20 | 1.520 | 0.736", "0.90 | 11.48 | 1.698 | 0.208", "1.00 | 12.75 | 2.112 | 0.000", "1.08 | 13.83 | 2.712 | 0.178", "1.15 | 14.70 | 3.425 | 0.622", "1.22 | 15.60 | 4.443 | 1.426", "1.29 | 16.49 | 5.807 | 2.634"]}, "host_crystal": {"primitive_cell_Å": ["4.9192 0.0000 0.0000", "-2.4596 4.2602 0.0000", "0.0000 0.0000 5.4160"], "supercell_matrix": [[-2, 1, 0], [-2, -3, 0], [2, 1, 2]], "nearest_image_Å": 13, "means_over_directions_in_r²SCAN": {"optical_permittivity": 2.4, "static_permittivity": 4.5, "mean_longitudinal_optical_phonon_meV": 124}, "masses_of_one_band_and_valley_in_HSE06": {"electron": {"density_of_states": 0.49, "harmonic_mean": 0.49}, "hole": {"density_of_states": 4.2, "harmonic_mean": 3.0}}}, "notes_on_the_results": {"notes_with_values_in_HSE06_unless_they_name_another_method": ["This As_Si–F_O(-1) lies 0.11 eV above the lowest that was found at that charge, and so is metastable. The level between the two charges' lowest states is at 6.43 eV from the valence band's edge.", "As_Si–F_O(-1) is never the lowest charge (a negative U), by at least 0.54 eV: 0 and -2 are equal at 6.97 eV from the valence band's edge.", "In As_Si–F_O(-2), F has left its site.", "In HSE06, DD-r²SCAN, HISS and r²SCAN a curve has a hump between the minima, so the straight line is a poor path, and its barriers, phonon energies and cross-sections may be far off.", "In DD-r²SCAN an atom ended over 0.25 Å from its start, so the values are for another structure than HSE06's.", "A level that involves a strongly relaxed state can depend on the cell. "]}, "run_times": ["HSE06 relaxation and search for lower electronic states in our DFT code, 4 runs (144 atoms): 25 to 29 s each on one H100.", "HSE06 in our DFT code: both charges' relaxations, the points of both curves, and the searches for lower electronic states (144 atoms): 246 s on one H100.", "HSE06 relaxation of the perfect supercell, and band edges in the primitive cell, in our DFT code (144 atoms): 15 s on one H200.", "HSE06 electron–phonon couplings with the band edges in our DFT code (144 atoms): 49 s on one H100.", "DD-r²SCAN in our DFT code: both charges' relaxations, the points of both curves, and the searches for lower electronic states (144 atoms): 257 s on one H100.", "DD-r²SCAN relaxation of the perfect supercell, and band edges in the primitive cell, in our DFT code (144 atoms): 16 s on one H200.", "HISS in our DFT code: both charges' relaxations, the points of both curves, and the searches for lower electronic states (144 atoms): 279 s on one H100.", "HISS relaxation of the perfect supercell, and band edges in the primitive cell, in our DFT code (144 atoms): 24 s on one H200.", "r²SCAN in our DFT code: both charges' relaxations, the points of both curves, and the searches for lower electronic states (144 atoms): 810 s on 32 vCPUs (AMD EPYC 9755).", "r²SCAN relaxation of the perfect supercell, and band edges in the primitive cell, in our DFT code (144 atoms): 10 s on 32 vCPUs (AMD EPYC)."]}